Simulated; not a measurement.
{"formula": "Rb3PmEr2S6", "space_group": "C2/m", "property": "relaxed structure and formation energy", "method": {"name": "r²SCAN+rVV10", "program": "our DFT code"}, "notes": ["A learned potential took the relaxation's first steps, and DFT finished it. No distortion of lower symmetry was looked for, except any that an order of spins or orbitals brings, so the crystal may be unstable against one.", "The hull is built from a list of measured and predicted phases of these elements, in the same method. Most of those were relaxed by a learned potential and then loosely by DFT, which in a few left the potential's cell as it was.", "The density takes Pm's mass number as 145.", "A label such as Rb1 counts that element's sites, in the structure's order.", "The formation energy is relative to bcc Rb, double hcp Pm, hcp Er (taken without spin, though weak 5d moments would lower that metal by about 20 meV per atom in r²SCAN with 4f frozen) and orthorhombic S₈.", "Our list of phases has no other structure of this formula, so none was compared.", "Pm and Er are calculated as trivalent, with their 4f electrons held in the core, so those moments and levels are left out. Their PAW files are pslibrary's, regenerated with an added f projector that was set by agreement with VASP.", "Holding 4f in the core leaves false steps in formation energy from one lanthanide to the next. The energy above the hull mostly cancels these steps. A frozen 4f shell overstates the lanthanides' contraction. In our r²SCAN tests against measured cells, insulators' volumes were typically 2% too large with Pr or Nd and 1 to 2% too small with Dy to Tm, against 0.5% too large with Y, La or Lu.", "Promethium has no stable isotope, so this crystal is radioactive.", "The gap in r²SCAN+rVV10 is usually too narrow, but the 4f levels that are left out, above all Pr's and Tb's, can really lie inside a wide gap, and make the real one narrower still."], "values": {"formation_energy_eV_per_atom": -2.165, "energy_above_hull_meV_per_atom": 4, "band_gap_eV": 2.59, "gap_is_direct": false, "least_direct_gap_eV": 2.95, "density_g_per_cm3": 4.75, "volume_Å3_per_atom": 27.07, "magnetic_order_without_4f_moments": "none", "dimensions_of_bonding": 3, "is_polar": false, "nearest_neighbours_Å": {"Er–S": 2.74, "Pm–S": 2.82, "Rb–S": 3.26}, "neighbours": {"Rb1": "6 S (2 at 3.26 and 4 at 3.32 Å) [RbS₆ octahedron, angles 75 to 105°]", "Rb2": "6 S (2 at 3.27, 2 at 3.31 and 2 at 3.32 Å) [RbS₆ octahedron, angles 75 to 106°]", "Pm": "6 S at 2.82 Å [PmS₆ octahedron, angles 85 to 95°]", "Er": "6 S at 2.74 Å [ErS₆ octahedron, angles 84 to 94°]", "S1": "2 Er at 2.74 Å, 1 Pm at 2.82 Å and 3 Rb (1 at 3.26 and 2 at 3.31 Å)", "S2": "2 Er at 2.74 Å, 1 Pm at 2.82 Å and 3 Rb (1 at 3.27 and 2 at 3.32 Å)"}, "lowest_mixture_of_other_formulas": [{"formula": "RbErS2", "space_group": "R-3m", "share_of_atoms": 0.667, "formation_energy_eV_per_atom": -2.182, "structure_is_from": "the Materials Project"}, {"formula": "RbPmS2", "space_group": "R-3m", "share_of_atoms": 0.333, "formation_energy_eV_per_atom": -2.145, "structure_is_by_analogy": true}], "energy_above_that_mixture_meV_per_atom": 4}, "structure": {"cell": {"a": 7.019, "b": 12.157, "c": 7.964, "beta": 107.1}, "sites": [["Rb", "2a", 0, 0, 0], ["Rb", "4g", 0, 0.3352, 0], ["Pm", "2d", 0, 0.5, 0.5], ["Er", "4h", 0, 0.1668, 0.5], ["S", "4i", 0.2218, 0, 0.6937], ["S", "8j", 0.2362, 0.3286, 0.6944]], "relaxed_in": "r²SCAN+rVV10", "before_relaxation": {"source": "a calculated one from the Alexandria database", "space_group": "C2/m", "cell": {"a": 7.092, "b": 12.284, "c": 8.049, "beta": 107.09}, "sites": [["Rb", "2a", 0, 0, 0], ["Rb", "4g", 0, 0.3345, 0], ["Pm", "2d", 0, 0.5, 0.5], ["Er", "4h", 0, 0.1668, 0.5], ["S", "4i", 0.222, 0, 0.692], ["S", "8j", 0.2351, 0.329, 0.6923]]}}, "notes_on_the_results": {"notes": ["Through its 6 S, Pm shares edges with 6 Er. Through its 6 S, Er shares edges with 3 Pm and 3 Er. That count leaves out Rb.", "No moments survive from a start with parallel spins.", "The band gap is indirect, from Γ to the zone-boundary point k = (0, 1, 0). The least direct gap lies at a point near k = (0.49, 0.35, −0.47). Here k is in the reciprocal axes of the conventional cell."], "on_the_method": {"known_error": "On compounds with a large volume per atom in our tests, it missed measured formation enthalpies by 0.06 eV per atom and volumes by 1.7% on average. Its competing phases and elements may have used any of our builds. Put on one zero, their energies agreed within 0.13 meV per atom in nine of ten, but about one magnetic run in fifty ended in another state."}}, "run_times": {"relaxation_and_ground_state": ["The learned potential PET-OMat, first guess at the structure, which DFT may not use (12 atoms): 11 s on 4 vCPUs (AMD EPYC).", "Our DFT code, r²SCAN+rVV10 single point (12 atoms, 30 k-points, spin-polarised): 25 s on 4 vCPUs (Intel Xeon).", "Our DFT code, r²SCAN+rVV10 single point (12 atoms, 135 k-points): 9 s on 16 vCPUs (Intel Xeon).", "Our DFT code, r²SCAN+rVV10 relaxation (12 atoms, 30 k-points, 5 steps): 10 s on 16 vCPUs (Intel Xeon).", "Our DFT code, r²SCAN+rVV10 single point with band energies (12 atoms, 30 k-points, bands at 77 k-points): 15 s on 16 vCPUs (Intel Xeon).", "Our DFT code, r²SCAN+rVV10 single point with band energies, 2 runs (12 atoms, 30 k-points): 15 s (bands at 17 k-points) and 19 s (bands at 18 k-points) on 4 vCPUs (Intel Xeon).", "Together these used 14 vCPU-minutes."]}}